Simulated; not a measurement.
{"formula": "Ca2V2O7", "space_group": "C2/m", "property": "point defect", "of": {"defect": "Ni on V's site"}, "method": {"name": "r²SCAN supercell at one k-point, searched from several starting structures in PBEsol, corrected for its size, and set against HSE06's band edges", "program": "VASP 6.6.1, with our DFT code for the band edges and the permittivity, and pydefect 0.10.1 for the correction", "known_error": "Twenty-nine levels of Ti to Cu, nearly all in tetrahedral semiconductors, were 0.2 eV from measured ones on average, but both in gaps of over 3.5 eV were 0.8 too high; formation energies were 0.5 eV off for Schottky and Frenkel pairs, nearly all in halides, and a like calculation of neutral oxygen vacancies was 0.8 eV off."}, "notes": ["Charges from +3 to −3 were calculated, in a supercell of 66 atoms whose images lie 9.9 Å apart. There, at one mean-value k-point, away from Γ, VASP relaxed 39 defect structures with PBEsol, and then, with r²SCAN, the best at each charge that the defect held. A relaxation stops, often at its first step in the second functional, once it is predicted to gain under 4 meV more in the first or 8 meV in the second, and that gain is counted. One that runs out of steps may have up to 50 meV left. The size correction (after Kumagai and Oba) uses a static permittivity of 8.1 to 10.2 by axis.", "The remaining notes are on the crystal's structure and ground state.", "In our tests on thirteen oxides of pentavalent V, the gap in r²SCAN was from 13% narrower than the measured one to 30% wider, and more often wider."], "caution": "Some of these results are doubtful; see the notes after them.", "values": {"host_band_gap_eV": 4.78, "stable_charges": [2, 1, 0, -1, -2, -3], "transition_levels": [{"charges": "+2/+1", "above_valence_band_eV": 0.8, "below_conduction_band_eV": 3.98}, {"charges": "+1/0", "above_valence_band_eV": 1.29, "below_conduction_band_eV": 3.49}, {"charges": "0/-1", "above_valence_band_eV": 2.07, "below_conduction_band_eV": 2.71}, {"charges": "-1/-2", "above_valence_band_eV": 2.6, "below_conduction_band_eV": 2.17}, {"charges": "-2/-3", "above_valence_band_eV": 4.51, "below_conduction_band_eV": 0.26}], "formation_energy_with_fermi_level_at_valence_band_top_eV": {"+3": 1.79, "+2": 1.52, "+1": 2.32, "0": 3.6, "-1": 5.67, "-2": 8.28, "-3": 12.79}, "formation_energy_with_fermi_level_in_mid_gap_eV": 3.28, "growth_for_these_energies": {"favours_the_defect": "most", "chemical_potentials_from_elements_at_0_K_eV": {"Ni": -1.24, "V": -7.02}, "in_equilibrium_with": ["O₂ gas at 1000 K and 1 bar", "solid NiO from the Materials Project", "solid Ca₁₀V₆O₂₅ from the Materials Project"]}, "unpaired_electrons": {"+2": 3, "+1": null, "0": null, "-1": null, "-2": 3, "-3": 2}, "capture_of_a_carrier": {"charge_before": -2, "captures": "hole", "zero_phonon_line_eV": 2.6, "relaxation_energy_eV": 0.71, "mean_phonon_energy_meV": 57, "huang_rhys_factor": null, "classical_barrier_to_nonradiative_capture_eV": 1.25, "emission_peak_if_radiative_eV": 1.89, "emission_width_at_300_K_eV": 0.53}}, "structure": {"cell": {"a": 7.221, "b": 9.262, "c": 4.951, "beta": 102.31}, "sites": [["Ca", "4g", 0, 0.3054, 0], ["V", "4i", 0.225, 0, 0.4105], ["O", "2c", 0, 0, 0.5], ["O", "4i", 0.3864, 0, 0.7123], ["O", "8j", 0.2408, 0.1503, 0.2227]], "relaxed_in": "r²SCAN", "starting_structure": "a calculated one from the Alexandria database"}, "ground_state": {"method": "r²SCAN", "program": "our DFT code", "energy_above_hull_meV_per_atom": 0, "magnetic_order": "none"}, "notes_on_the_results": {"notes": ["Aligned by the mean electrostatic potential, HSE06's valence-band top lies 0.68 eV below r²SCAN's, and its conduction-band bottom 0.53 eV above r²SCAN's, whose gap is 3.57 eV with the supercell's settings. Unless it is said below, a deep level stays put while those edges move, so its depth changes by that edge's shift.", "At a charge of −3, with two unpaired electrons and 79% of the atoms' spin on one Ni, it has 3 O at 1.81 to 1.89 Å, where V had 4 O at 1.69 to 1.77 Å (of which 1 O is now 2.24 Å away). At a charge of −2, with three unpaired electrons and 67% of the atoms' spin on one Ni, it has 4 O at 1.78 to 1.92 Å, where V had 4 O at 1.69 to 1.77 Å. At a charge of −1, with four unpaired electrons and 55% of the atoms' spin on one Ni, it has 4 O at 1.74 to 1.86 Å, where V had 4 O at 1.69 to 1.77 Å. At a charge of 0, with five unpaired electrons and 46% of the atoms' spin on one Ni, it has 4 O at 1.73 to 1.81 Å, where V had 4 O at 1.69 to 1.77 Å. At a charge of +1, it has 5 O at 1.68 to 1.99 Å, where V had 4 O at 1.69 to 1.77 Å, and lies 0.5 Å off the site, and one O atom has moved 1.5 Å off its site, and two O have formed a bond of 1.40 Å.", "At a charge of +3 it or the atoms near it can rearrange, but the best such structure that was found misses being stable by 0.27 eV where it comes nearest: it has 4 O at 1.72 to 1.87 Å, where V had 4 O at 1.69 to 1.77 Å, and lies 1.0 Å off the site, and 2 O atoms have moved 2.1 to 2.3 Å off their sites, and two O have formed a bond of 1.39 Å.", "At a charge of −2 the defect can capture a hole from the valence-band top, which frees 2.60 eV. The atoms then move, by 5.0 amu^½ Å in mass-weighted distance, and give 0.71 eV to phonons, so the emission peaks at 1.89 eV. Of that relaxation, 0.19 eV is the correction for the cell's size, mostly for the ions' polarisation beyond it. The motion and its forces are only those within the cell. By the forces that set off that motion, the phonons' mean energy is 57 meV, and so the Huang–Rhys factor is 12. That makes the band 0.48 eV wide at half its height in the cold, and 0.53 eV at 300 K. The two states' parabolas cross 1.3 eV up, which is the classical barrier to capture without light. Any error in HSE06's gap passes into these energies. Stiff modes rule the phonons' mean energy, and far softer ones the atoms' motion, so that Huang–Rhys factor can't be trusted. This isn't the light of a transition within Ni's own d or f shells, which wasn't calculated. The hole is taken from its band's edge, though by this method it first traps itself in this crystal, by 0.69 eV, which would lower the zero-phonon line by as much. In our tests in GaN, this method's emission peaks were 0.15 to 0.9 eV too low.", "Where Ni has a partly filled d or f shell, its levels are less sure, since r²SCAN misplaces such a shell. The spin isn't settled, since with two unpaired electrons the charge of +1 lies only about 0.01 eV higher than with none; and with one unpaired electron the charge of 0 lies only about 0.14 eV higher than with five; and with two unpaired electrons the charge of −1 lies only about 0.11 eV higher than with four. That near the conduction-band bottom, and at so high a charge, (−2/−3) may not lie in the gap at all, given the error of the correction for the cell's size.", "O₂ is taken as no richer than at 1000 K and 1 bar, and all else is at 0 K. With the Fermi level less than 0.64 eV below the conduction-band bottom its energy is below zero, so it would form until it had pushed the Fermi level back.", "The size correction reaches 1.7 eV, so the energy at a charge of +3 is less sure. The level (−2/−3) lies inside r²SCAN's own conduction band, and would leave the gap if it moved with that edge to HSE06's. By this method, the last hole at a charge of +2 is bound hardly more deeply, if at all, than one that traps itself in the perfect crystal, which gains 0.69 eV with its self-interaction avoided. So it may belong or pass to the host, and that charge may not be stable. By this method, the last electron at a charge of −3 is bound hardly more deeply, if at all, than one that traps itself in the perfect crystal, which gains 0.57 eV with its self-interaction avoided. So it may belong or pass to the host, and that charge may not be stable. Its structure at a charge of +2 isn't described here, and may differ by bonds that are broken or made. Only the nearest neighbours are listed, so longer bonds may be left out. In such a compound of V, HSE06's gap may be too wide as well as too narrow, and the levels' depths err with it. The edges' error also passes into the formation energies of charged states, and of those with a shallow or localised carrier."]}, "run_times": {"this_property": ["Our DFT code, r²SCAN single point (11 atoms, 60 k-points): 8 s on 4 vCPUs (AMD EPYC).", "Our DFT code, HSE06 single point with band energies (11 atoms, 36 k-points, bands at 4 k-points): 43 s on 16 vCPUs (AMD EPYC).", "Our DFT code, r²SCAN single point with band energies (11 atoms, 135 k-points, bands at 4 k-points): 10 s on 4 vCPUs (AMD EPYC).", "Our DFT code, r²SCAN DFPT Γ-point phonons, permittivity and Born charges with their ground state (11 atoms, 60 k-points, further k-points of its own for the field's response): 19 s on 16 vCPUs (AMD EPYC).", "pydefect, finite-size charge corrections, 47 runs: 2 to 5 s each on 4 vCPUs, summing to 2.1 min.", "Its runs, timed or not, include those on the perfect crystal, and any on an element, but not those behind its hull of competing phases."]}}